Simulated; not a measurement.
{"material": "amorphous SiO₂/largely crystalline HfO₂ with an oxide layer of 75% V and 25% Tc", "family": "dipole layers between amorphous silica and largely crystalline hafnia", "design": {"dopant": "Tc", "codopant": "V", "share": 75}, "added_cations_1e14_per_cm2": {"Tc": 1.81, "V": 5.44}, "method": "Learned potentials made this structure. NEP89 quenched the two films, and PET-MAD relaxed them, and then, with every mass set to 25 u, melted the middle of the stack at 5000 K, held it at 3200 K for 4.5 ps, cooled it to 1400 K in 9 ps and then to 100 K, and relaxed it. r²SCAN at 500 eV (PAW, Γ point, dipole correction) then relaxed it for up to 12 steps, towards 0.12 eV/Å. Atoms tagged 0 stayed where the potentials put them, and those tagged 2 moved as one body. The undoped stacks' and crystalline oxides' values were calculated beforehand in the DFT code, with the same PAW files. A threshold shift is the vacuum step of a blank, which is the same stack with a layer of HfO₂, less this stack's. In trials with Tc alone, no chain of bonds joined the silica to the hafnia in 8 of 11 cells. The shift of such a cell is that of two separate faces with the oxide between them, and not of a bonded gate stack.", "check_against_measurements": "This method missed its check: for six elements, differences between mean shifts were 0.32 V off, where 0.25 was allowed and predicting no change gives 0.44. That supports a large change's direction, and not its size. The other quantities are unchecked. No measured shift was compared for Tc. No measured shift was compared for V.", "limits": "There is no silicon channel, gate metal or fixed charge, and the layer was put at the interface by hand. The potentials have no explicit long-range electrostatics. PET-MAD's energies favour large dipoles more than r²SCAN's do, so it probably exaggerates differences between layers. The slab's free faces can set its gap. The melt's height is fixed by an assumed volume for each oxide, which the added thickness mostly repeats.", "note": "This is one small glass. Its step scatters from glass to glass by 0.6 to 1.2 V, depending on the layer, so only the mean of many is a prediction. A state's shares are as the DFT code divides it among the atoms, and another division would give other shares.", "zero_of_the_shifts": "The blank only adds HfO₂ to HfO₂, which should shift nothing, yet its vacuum step lies 0.26 ± 0.05 V from that of the stack with no layer, for an unknown cause. So the zero of these shifts is unsure by about that much, and those from the blank were mostly more negative than the measured ones. This layer's mean shift is negative from the blank and positive from the stack with no layer, so the calculation doesn't show which way it moves a threshold.", "r2SCAN": {"vacuum_step_hafnia_less_silica_eV": -1.151, "slab_gap_eV": 1.26, "highest_filled_state_shares": {"Si": 0.0, "O": 0.96, "Hf": 0.04, "V": 0.0, "Tc": 0.0}, "lowest_empty_state_shares": {"Si": 0.0, "O": 0.47, "Hf": 0.02, "V": 0.03, "Tc": 0.48}, "threshold_shift_V": -0.632, "largest_force_left_eV_per_angstrom": 0.087, "dopants": {"Tc": {"effective_coordination_number": 4.16, "oxygen_bond_angstrom": 1.74, "share_of_its_oxygens_on_Si": 0.11, "share_of_its_oxygens_on_Hf": 0.44}, "V": {"effective_coordination_number": 4.23, "oxygen_bond_angstrom": 1.75, "share_of_its_oxygens_on_Si": 0.12, "share_of_its_oxygens_on_Hf": 0.76}}, "Si_O_Si_bridges": 45, "oxygens_on_one_Si": 6, "O_O_bonds": 0}, "structure_from_the_learned_potentials": {"cell_angstrom": [10.5, 10.5, 31.0], "elements": "Si Si Si O O Si O Si O O O O O Si O Si O Si O O O Si O O Si O O O O O Si Si Si O Si Si O Si O O O O Si O Si O O O O O Si Si O O O Si Si O O O Si O O Si O O O O O O O O O O Hf O Hf Hf Hf O O Hf O O O O O O Hf Hf O Hf Hf O O Hf Hf O O Hf Hf Hf O O O Hf O Hf O Hf Hf O O O O O Hf O O Hf O O O O O O O O O O Hf O O O O O Hf O O Hf O O O Hf O V V O V O O V O O O O V O O O Tc O Tc O O O O O O O V O O O", "tags": "011111111000010101011101111100100011001111100111110000000001000010010111211122221121122112212122121221212111221211121122111121211211222121222221111111111111111111111111111111", "positions_angstrom": [[6.223, 4.49, 6.724], [6.168, 4.485, 9.806], [8.473, 2.963, 11.213], [4.341, 2.822, 12.393], [7.606, 0.954, 19.769], [1.295, 5.54, 10.962], [0.845, 5.088, 9.482], [0.014, 5.992, 13.657], [0.119, 5.568, 12.081], [4.187, 0.811, 6.073], [7.568, 8.087, 6.175], [6.368, 3.982, 8.252], [7.666, 4.291, 5.976], [4.559, 6.815, 13.281], [9.73, 7.758, 7.656], [4.863, 1.295, 12.169], [4.166, 2.169, 8.267], [7.96, 0.778, 12.922], [9.373, 4.705, 7.91], [8.501, 3.741, 12.65], [4.001, 0.245, 13.024], [2.943, 9.549, 12.882], [4.89, 8.663, 6.528], [1.913, 9.889, 14.126], [9.244, 8.397, 12.484], [8.312, 7.403, 11.616], [9.821, 7.48, 13.702], [6.466, 8.931, 10.7], [3.679, 10.112, 8.367], [10.27, 10.38, 7.384], [6.91, 9.408, 9.186], [9.988, 9.17, 8.398], [6.169, 7.696, 6.984], [6.127, 0.39, 8.549], [6.746, 7.369, 11.272], [3.89, 4.18, 11.614], [9.416, 6.224, 5.627], [9.2, 7.764, 6.121], [9.652, 3.283, 10.185], [2.3, 4.345, 11.414], [3.549, 8.075, 13.072], [10.4, 8.816, 11.435], [1.274, 8.613, 10.603], [8.571, 9.499, 9.075], [10.389, 3.931, 8.923], [6.51, 6.005, 10.363], [8.634, 1.391, 11.565], [7.051, 3.383, 10.599], [1.819, 7.077, 10.741], [8.484, 9.736, 13.044], [9.216, 4.729, 6.28], [3.746, 9.859, 6.747], [6.428, 7.874, 8.607], [5.076, 3.48, 6.118], [2.205, 9.547, 6.206], [0.645, 10.102, 6.05], [0.906, 2.618, 6.381], [0.977, 9.071, 9.018], [0.717, 1.18, 5.579], [4.616, 4.221, 10.169], [3.995, 2.358, 6.647], [5.842, 6.102, 6.686], [2.51, 2.918, 6.255], [4.596, 0.791, 9.03], [4.578, 0.952, 10.609], [0.59, 2.769, 8.001], [10.373, 3.712, 5.704], [2.306, 9.597, 11.382], [10.183, 8.895, 5.355], [5.986, 7.323, 12.699], [6.374, 1.036, 12.67], [4.283, 5.511, 12.393], [9.745, 4.551, 23.822], [0.905, 0.679, 21.92], [9.08, 2.277, 18.249], [0.89, 5.803, 22.033], [0.996, 0.416, 24.115], [6.245, 8.324, 25.212], [2.741, 3.077, 25.215], [6.245, 9.798, 23.823], [6.447, 5.671, 17.203], [7.684, 4.412, 20.412], [6.244, 1.825, 23.63], [8.473, 3.306, 16.397], [7.983, 8.204, 21.541], [4.493, 1.781, 25.588], [0.995, 1.786, 25.588], [4.55, 0.875, 22.046], [6.396, 1.639, 21.438], [9.745, 3.079, 25.215], [2.746, 9.801, 23.829], [4.846, 2.982, 18.909], [6.242, 3.076, 25.214], [4.383, 4.996, 18.885], [0.995, 7.034, 25.588], [9.748, 8.328, 25.216], [2.698, 6.089, 15.805], [2.745, 1.828, 23.629], [2.374, 1.31, 15.745], [4.494, 0.414, 24.114], [4.492, 5.662, 24.108], [0.695, 9.897, 20.11], [6.248, 7.074, 23.626], [4.452, 5.865, 21.924], [7.991, 1.781, 25.586], [9.772, 7.062, 21.556], [1.279, 3.232, 21.671], [10.032, 2.312, 21.463], [7.996, 7.031, 25.581], [0.994, 5.667, 24.112], [4.414, 9.767, 19.179], [0.991, 4.228, 25.641], [3.022, 2.342, 18.147], [7.996, 5.748, 21.932], [1.065, 6.215, 17.204], [4.493, 4.222, 25.636], [6.113, 7.26, 21.353], [0.428, 8.604, 21.497], [9.751, 1.83, 23.631], [2.746, 8.326, 25.215], [5.929, 3.416, 20.665], [8.342, 0.59, 17.183], [8.072, 0.345, 22.015], [8.074, 2.932, 21.795], [7.993, 4.223, 25.637], [4.624, 7.691, 19.698], [9.747, 9.8, 23.828], [2.716, 10.467, 20.137], [9.437, 3.601, 19.784], [6.244, 4.548, 23.823], [2.636, 4.966, 21.353], [0.374, 2.552, 17.308], [4.496, 7.029, 25.581], [2.744, 7.078, 23.628], [9.755, 7.08, 23.629], [8.289, 8.361, 16.498], [7.994, 5.663, 24.11], [1.325, 8.411, 18.837], [2.742, 4.55, 23.826], [7.994, 0.412, 24.115], [4.497, 9.471, 25.639], [7.993, 9.472, 25.64], [0.997, 9.476, 25.645], [2.736, 1.604, 21.493], [5.356, 3.202, 16.828], [0.937, 6.739, 18.784], [5.097, 6.413, 18.465], [9.919, 6.468, 19.577], [2.025, 2.624, 16.823], [1.494, 6.07, 14.266], [6.929, 4.206, 14.782], [8.449, 3.565, 14.416], [6.649, 6.171, 19.777], [9.685, 4.858, 14.525], [4.085, 6.954, 17.276], [10.297, 1.238, 19.693], [6.774, 4.087, 16.706], [8.43, 1.733, 14.187], [5.129, 1.11, 19.508], [2.34, 8.18, 15.875], [2.109, 9.893, 16.026], [2.532, 4.096, 16.144], [7.343, 9.732, 16.671], [4.401, 6.336, 14.795], [6.076, 9.362, 20.582], [6.049, 9.404, 17.827], [3.342, 10.014, 17.353], [7.183, 3.454, 18.477], [3.447, 3.223, 20.551], [6.616, 10.078, 15.197], [7.862, 9.835, 20.532], [9.144, 9.366, 19.558], [0.6, 10.032, 16.713], [2.11, 5.855, 19.682]]}, "structure_after_r2SCAN": {"cell_angstrom": [10.5, 10.5, 31.0], "elements": "Si Si Si O O Si O Si O O O O O Si O Si O Si O O O Si O O Si O O O O O Si Si Si O Si Si O Si O O O O Si O Si O O O O O Si Si O O O Si Si O O O Si O O Si O O O O O O O O O O Hf O Hf Hf Hf O O Hf O O O O O O Hf Hf O Hf Hf O O Hf Hf O O Hf Hf Hf O O O Hf O Hf O Hf Hf O O O O O Hf O O Hf O O O O O O O O O O Hf O O O O O Hf O O Hf O O O Hf O V V O V O O V O O O O V O O O Tc O Tc O O O O O O O V O O O", "tags": "011111111000010101011101111100100011001111100111110000000001000010010111211122221121122112212122121221212111221211121122111121211211222121222221111111111111111111111111111111", "positions_angstrom": [[6.223, 4.49, 6.724], [6.187, 4.484, 9.799], [8.477, 2.929, 11.178], [4.351, 2.83, 12.39], [7.657, 0.757, 19.618], [1.314, 5.545, 10.94], [0.869, 5.071, 9.469], [0.044, 5.976, 13.608], [0.118, 5.561, 12.032], [4.187, 0.811, 6.073], [7.568, 8.087, 6.175], [6.368, 3.982, 8.252], [7.666, 4.291, 5.976], [4.661, 6.82, 13.253], [9.73, 7.758, 7.656], [4.883, 1.309, 12.163], [4.166, 2.169, 8.267], [7.98, 0.756, 12.877], [9.373, 4.705, 7.91], [8.553, 3.704, 12.607], [4.019, 0.257, 13.019], [3.012, 9.531, 12.813], [4.89, 8.663, 6.528], [1.939, 9.774, 14.046], [9.284, 8.393, 12.456], [8.387, 7.423, 11.526], [9.841, 7.456, 13.668], [6.482, 8.93, 10.699], [3.679, 10.112, 8.367], [10.27, 10.38, 7.384], [6.911, 9.412, 9.182], [9.988, 9.17, 8.398], [6.169, 7.696, 6.984], [6.127, 0.39, 8.549], [6.809, 7.366, 11.24], [3.922, 4.195, 11.612], [9.416, 6.224, 5.627], [9.2, 7.764, 6.121], [9.662, 3.27, 10.175], [2.335, 4.383, 11.425], [3.669, 8.082, 12.997], [10.469, 8.861, 11.467], [1.305, 8.62, 10.586], [8.571, 9.499, 9.075], [10.389, 3.931, 8.923], [6.557, 5.996, 10.345], [8.628, 1.352, 11.502], [7.052, 3.365, 10.591], [1.832, 7.08, 10.72], [8.488, 9.712, 13.018], [9.216, 4.729, 6.28], [3.746, 9.859, 6.747], [6.428, 7.874, 8.607], [5.076, 3.48, 6.118], [2.205, 9.547, 6.206], [0.645, 10.102, 6.05], [0.906, 2.618, 6.381], [0.977, 9.071, 9.018], [0.717, 1.18, 5.579], [4.636, 4.233, 10.165], [3.995, 2.358, 6.647], [5.842, 6.102, 6.686], [2.51, 2.918, 6.255], [4.596, 0.791, 9.03], [4.594, 0.96, 10.607], [0.59, 2.769, 8.001], [10.373, 3.712, 5.704], [2.385, 9.585, 11.318], [10.183, 8.895, 5.355], [6.108, 7.29, 12.698], [6.395, 1.05, 12.658], [4.36, 5.508, 12.392], [9.795, 4.299, 23.665], [0.954, 0.452, 21.75], [9.154, 2.143, 18.126], [0.934, 5.582, 21.871], [1.046, 0.164, 23.958], [6.295, 8.073, 25.055], [2.791, 2.826, 25.058], [6.295, 9.546, 23.666], [6.463, 5.534, 17.104], [7.706, 4.181, 20.307], [6.294, 1.574, 23.473], [8.535, 3.213, 16.298], [8.025, 7.998, 21.345], [4.543, 1.529, 25.43], [1.045, 1.534, 25.431], [4.587, 0.637, 21.879], [6.445, 1.382, 21.293], [9.794, 2.828, 25.058], [2.796, 9.549, 23.672], [4.896, 2.78, 18.774], [6.292, 2.825, 25.057], [4.424, 4.802, 18.73], [1.045, 6.782, 25.431], [9.798, 8.077, 25.06], [2.745, 6.002, 15.712], [2.795, 1.577, 23.472], [2.371, 1.216, 15.592], [4.544, 0.162, 23.957], [4.542, 5.411, 23.951], [0.732, 9.696, 19.942], [6.298, 6.823, 23.468], [4.5, 5.623, 21.776], [8.04, 1.53, 25.429], [9.82, 6.834, 21.41], [1.323, 3.004, 21.528], [10.073, 2.088, 21.335], [8.046, 6.78, 25.424], [1.044, 5.416, 23.955], [4.458, 9.556, 19.051], [1.041, 3.976, 25.484], [3.06, 2.202, 17.987], [8.066, 5.531, 21.788], [1.103, 6.019, 17.077], [4.543, 3.971, 25.479], [6.15, 7.066, 21.229], [0.427, 8.409, 21.322], [9.801, 1.579, 23.474], [2.795, 8.075, 25.058], [5.964, 3.161, 20.528], [8.321, 0.481, 17.043], [8.146, 0.112, 21.851], [8.108, 2.696, 21.667], [8.043, 3.972, 25.48], [4.686, 7.502, 19.64], [9.797, 9.549, 23.671], [2.76, 10.262, 19.962], [9.483, 3.411, 19.68], [6.294, 4.296, 23.666], [2.682, 4.746, 21.211], [0.436, 2.478, 17.182], [4.546, 6.778, 25.424], [2.793, 6.826, 23.471], [9.805, 6.828, 23.472], [8.319, 8.312, 16.181], [8.043, 5.411, 23.953], [1.419, 8.22, 18.685], [2.791, 4.299, 23.669], [8.044, 0.161, 23.958], [4.547, 9.219, 25.482], [8.043, 9.221, 25.483], [1.047, 9.225, 25.488], [2.782, 1.384, 21.34], [5.429, 3.016, 16.694], [1.004, 6.552, 18.656], [5.144, 6.229, 18.359], [9.986, 6.271, 19.426], [2.079, 2.532, 16.667], [1.546, 6.044, 14.17], [6.975, 4.148, 14.717], [8.514, 3.526, 14.367], [6.665, 5.955, 19.67], [9.725, 4.844, 14.484], [4.092, 6.872, 17.244], [10.332, 1.037, 19.53], [6.815, 3.947, 16.601], [8.496, 1.691, 14.133], [5.171, 0.895, 19.311], [2.254, 8.07, 15.848], [2.135, 9.794, 15.933], [2.627, 4.006, 16.008], [7.342, 9.625, 16.51], [4.466, 6.371, 14.771], [6.126, 9.222, 20.45], [6.129, 9.166, 17.71], [3.421, 9.922, 17.176], [7.237, 3.287, 18.358], [3.494, 3.006, 20.406], [6.52, 10.062, 15.114], [7.924, 9.623, 20.347], [9.178, 9.162, 19.334], [0.653, 10.005, 16.674], [2.183, 5.672, 19.546]]}, "run_times": ["melt and quench of 2 cells with the learned potential PET-MAD, 64 runs (174 atoms): 2,580 to 5,944 s each on 4 vCPUs (AMD EPYC, Intel Xeon).", "r²SCAN relaxation, 127 runs (174 atoms): 127 to 1,290 s each on 16 vCPUs (AMD EPYC, Intel Xeon).", "HSE06 single point, 4 runs (174 atoms): 1,443 to 2,003 s each on 16 vCPUs (Intel Xeon)."]}